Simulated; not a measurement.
{"step": "W(CH3)6* + O* → W(CH2)(CH3)5* + OH*", "face": "W(110)", "about": "Part of a network of reactions for the thermal atomic layer deposition of W on itself. The slab was cut from the crystal at rev-vdW-DF2's lattice (a = 3.172 Å), and is 6.7 Å thick, with its lowest 50% of atoms held. In rev-vdW-DF2's tests of this slab with Cl, CO and an adatom, a finer k-mesh than the energies' moved an energy of adsorption by up to 0.04 eV (2.1%), a wider cell (where the site was the same) by 0.010 eV (0.5%), and more held layers by 0.02 eV (0.8%), where the percentages are of those energies' mean size.", "method": "Plane-wave PAW DFT in our DFT code. rev-vdW-DF2 made the structures and vibrations, from starts that learned potentials proposed, and r²SCAN+rVV10, optB88-vdW and RPBE are single points on those structures. optB88-vdW is close kin to rev-vdW-DF2, so their agreement shows little, and RPBE has no dispersion, so it binds large fragments too weakly. A star marks what is adsorbed. Each fragment is alone in its cell on a clean face, where a film that grows is crowded and rough. Energies are electronic, with no zero-point energy unless they say so. The slab is W64, with its lowest 32 atoms held, in a cell of 1.14 nm² by 27.5 Å, with a dipole correction. Its k-mesh is 3×3 for structures and 3×3 for energies, which are extrapolated from a Gaussian smearing of 0.2 eV. Each energy had a search for lower electronic states. rev-vdW-DF2's also tested for a magnet, and the other methods have spin only where it found one. Wavenumbers are with the slab held still, so by the reduced mass the stretch of a bond to one of its atoms is too low, by up to about half where that atom is much the lighter. Reactants and products are each at their lowest found, and apart, from runs that aren't among those timed here. For a metal complex that any cycle doses, a whole silane, H2, O2, O3 and N2O, that is only among the forms in which it lands from the gas. Atoms count as bonded within 1.22 times the sum of their covalent radii plus 0.1 Å, and hollows of different stacking aren't told apart.", "search": "The learned potential PET-MAD began 18 scans and 40 guesses with the bonds half made, and refined the lowest, which it also tried at 24 other places. Another learned potential climbed from 32 copies of the lowest tops. DFT tried 2 of the lowest paths, and a lower one may exist. Moves between sites and conformers are taken to be faster than the step. One calculator jumped between all these structures, which is the likely cause of any warning on its trajectory's energy.", "known_errors": ["Against 15 barriers of small molecules on Ru, Rh, Ir and NiAl, derived from measurements (three are those of functionals that match molecular beams, one of them RPBE), the mean absolute error was 0.41 eV (46% of the mean size) in rev-vdW-DF2, 0.50 (55%) in r²SCAN+rVV10, 0.35 (39%) in optB88-vdW and 0.16 (18%) in RPBE. On average rev-vdW-DF2 put the 7 from the gas 0.56 eV (77%) too low, the 5 splittings on the surface 0.29 eV (31%) too low and the 3 recombinations 0.28 eV (22%) too high. In rev-vdW-DF2, 29 differences between them of over 0.2 eV (0.87 on average) were 58% off, and 86% had the right sign. So rev-vdW-DF2 missed our pass mark (0.2 eV and 25%, with differences under 50% off and 85% right in sign). RPBE met it. Trends between faces are barely tested. No measured case had a halogen, a precursor or a large ligand, or was on Mo or a silicide.", "In all 26 whole reactions that were checked against tabulated enthalpies (of metal halides, carbonyls and RuO₄), all four methods put the way from the gaseous precursor to the film too far uphill, by a mean 1.6 to 1.9 eV a molecule (47% to 57% of the mean size). Their spread doesn't show this error, and how it's shared among the steps is unknown.", "A random 162 steps were searched again on PET-MAD alone, about three times as hard and from another seed. In rev-vdW-DF2 its top was over 0.1 eV lower (about 14% of a typical barrier) in 24, and that much higher in 11. Only 10 of the lower ones were converged saddles that lead to the products, and those were at most 0.5 eV lower.", "As a test of the program alone, VASP made r²SCAN+rVV10 single points on the same structures for 1099 steps of smaller fragments without spin. Its barriers differed from our DFT code's by a mean 0.004 eV (0.6% of their mean size), and by at most 0.03."], "outcome": "The top is a saddle that was converged on DFT's forces, with a negative curvature along its mode. DFT relaxations from its two sides gave the structures before and after it. Those could stop at 0.05 eV/Å, so either may be a shelf and no true minimum.", "top_above_the_reactants_eV": {"rev-vdW-DF2": 1.15, "r²SCAN+rVV10": 1.21, "optB88-vdW": 1.21, "RPBE": 1.36, "range": "0.21 eV, 17% of their mean size (0.06 eV without RPBE)"}, "reaction_energy_eV": {"rev-vdW-DF2": -1.94, "r²SCAN+rVV10": -2.24, "optB88-vdW": -1.46, "RPBE": -0.63, "range": "1.61 eV, 103% of their mean size (0.78 eV without RPBE)", "signs": "agree"}, "rates": {"about": "By transition-state theory, at kT/h over the highest in free energy of the top and the two sides, with no tunnelling, diffusion or count of equivalent paths. Where two fragments meet, a constant is per site, and is to be multiplied by both coverages. The adsorbate's atoms vibrate harmonically on a rigid slab, with imaginary modes and those under 50 cm⁻¹ raised to that, which understates the entropy of what is loosely bound.", "°C": [200, 300, 400], "forward": {"rev-vdW-DF2_zero_point_change_to_the_top_eV": -0.14, "rev-vdW-DF2_prefactor_over_the_top_at_300_°C_per_s": "7.1e+11", "log10_rate_constant_per_s": {"rev-vdW-DF2": [1.0, 2.9, 4.2], "r²SCAN+rVV10": [0.4, 2.4, 3.9], "optB88-vdW": [0.4, 2.4, 3.8], "RPBE": [-1.2, 1.1, 2.7], "range": [2.2, 1.8, 1.5], "range_without_RPBE": [0.6, 0.5, 0.4]}}, "backward": {"rev-vdW-DF2_zero_point_change_to_the_top_eV": -0.04, "rev-vdW-DF2_prefactor_over_the_top_at_300_°C_per_s": "5.0e+14", "log10_rate_constant_per_s": {"rev-vdW-DF2": [-18.0, -12.2, -8.1], "r²SCAN+rVV10": [-21.8, -15.3, -10.7], "optB88-vdW": [-13.5, -8.4, -4.9], "RPBE": [-6.2, -2.4, 0.2], "range": [15.6, 12.9, 10.9], "range_without_RPBE": [8.3, 6.9, 5.8]}}}, "in_rev-vdW-DF2": {"apart": {"W(CH3)6*": "H to 1 W (×2)", "O*": "O to 3 W", "W(CH2)(CH3)5*": "W to 3 W; C to 2 W (×2); H to 1 W (×2); C to 1 W; C to 3 W", "OH*": "O to 3 W"}, "along_the_path": {"before": {"eV_against_the_top_on_the_structures_mesh": -1.14, "parting_C18–H20_Å": 1.12, "forming_H20–O26_Å": 2.25, "bonded": "O to 3 W"}, "top": {"eV_against_the_top_on_the_structures_mesh": 0.0, "parting_C18–H20_Å": 1.6, "forming_H20–O26_Å": 1.11, "bonded": "H to 1 W (×2); C to 1 W; O to 3 W"}, "after": {"eV_against_the_top_on_the_structures_mesh": -0.37, "parting_C18–H20_Å": 3.0, "forming_H20–O26_Å": 0.99, "bonded": "H to 1 W; C to 1 W; O to 3 W"}}, "at_the_top": {"bonds_to_the_slab_Å": {"H11–W(s)": [2.15], "C18–W(s)": [2.27], "H21–W(s)": [2.13], "O26–W(s)": [2.15, 2.18, 2.19]}, "own_bonds_Å": {"W1–C2": 2.13, "W1–C6": 2.13, "W1–C10": 2.22, "W1–C14": 2.19, "W1–C18": 2.08, "C18–H21": 1.14, "W1–C22": 2.19}, "bader_charge_e": -1.22, "bader_charges_e": {"W1": 1.97, "C2": -0.37, "C6": -0.37, "C10": -0.34, "C14": -0.28, "C18": -0.85, "C22": -0.28, "O26": -1.21}, "work_function_eV": {"clean": 5.02, "with_it": 4.48}, "d_band_centre_of_the_bonded_atoms_when_clean_eV": 0.0, "largest_move_of_a_slab_atom_Å": 0.17, "wavenumbers_cm-1": "624i 29 31 49 77 83 92 117 157 179 200 221 225 234 250 262 270 289 317 349 354 395 403 436 446 461 480 496 506 568 585 598 609 639 671 700 716 741 767 779 795 807 818 999 1070 1164 1172 1179 1199 1207 1304 1363 1366 1368 1378 1380 1390 1403 1419 1427 1438 2497 2534 2863 2867 2882 2899 2909 2916 2971 2979 2983 2988 3031 3034 3034 3040 3057", "structure_Å": "W1 0.00 0.00 4.15; C2 -1.66 -0.27 5.46; H3 -2.47 0.43 5.20; H4 -1.44 -0.17 6.53; H5 -2.03 -1.30 5.27; C6 0.76 -1.94 4.60; H7 1.67 -2.27 4.08; H8 0.94 -1.99 5.68; H9 -0.06 -2.65 4.36; C10 0.51 1.70 2.81; H11 1.01 1.17 1.94; H12 -0.47 2.15 2.51; H13 1.18 2.48 3.16; C14 2.15 0.32 4.42; H15 2.48 1.36 4.47; H16 2.61 -0.16 3.54; H17 2.52 -0.21 5.31; C18 -0.95 -0.57 2.38; H19 -1.61 -1.34 2.85; H20 0.30 -1.48 1.93; H21 -1.59 0.34 2.13; C22 0.04 1.79 5.41; H23 -0.95 2.29 5.37; H24 0.18 1.41 6.43; H25 0.81 2.54 5.20; O26 0.98 -2.12 1.34; W(s) 0.49 2.10 0.07; W(s) -1.39 -0.44 0.16; W(s) -0.45 -3.09 0.02; W(s) 2.38 -3.10 0.04; W(s) 1.43 -0.46 -0.03"}}, "notes": ["W(CH3)6* is taken as it lands from the gas, with no full bond from its W to the slab. A form with one may be much lower, and may be the one in which it lands on another face."], "run_times": ["a search for a fragment's poses with the learned potential PET-MAD (89 atoms): 1,206 s on 16 vCPUs (Intel Xeon).", "a search for a step's saddles with the learned potential PET-MAD (90 atoms): 2,614 s on 16 vCPUs (Intel Xeon).", "rev-vdW-DF2 search for a saddle and its ends in our DFT code, with the learned potential PET-MAD choosing the steps, 2 runs (90 atoms): 2,993 to 13,788 s each on 16 vCPUs (Intel Xeon).", "rev-vdW-DF2 relaxation of a slab in our DFT code (64 atoms): 78 s on 16 vCPUs (Intel Xeon).", "rev-vdW-DF2 single point on a slab in our DFT code, with a search for lower electronic states, 3 runs (64 to 90 atoms): 57 to 1,197 s each on 16 vCPUs (AMD EPYC, Intel Xeon).", "r²SCAN+rVV10 single point on a slab in our DFT code, with a search for lower electronic states, 2 runs (64 to 90 atoms): 232 to 236 s each on 16 vCPUs (AMD EPYC, Intel Xeon).", "optB88-vdW single point on a slab in our DFT code, with a search for lower electronic states, 2 runs (64 to 90 atoms): 48 to 87 s each on 16 vCPUs (AMD EPYC, Intel Xeon).", "RPBE single point on a slab in our DFT code, with a search for lower electronic states, 2 runs (64 to 90 atoms): 58 to 180 s each on 16 vCPUs (Intel Xeon).", "searches for saddles and their ends with a learned potential, and not DFT (90 atoms): 20 s on one shared H100.", "rev-vdW-DF2 force constants of an adsorbate by finite differences in our DFT code, 5 runs (90 atoms): 1,023 to 3,784 s each on 16 vCPUs (AMD EPYC, Intel Xeon)."]}